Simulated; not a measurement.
{"property": "core-level binding energies and their shifts (XPS)", "surface": "Si(100)-(2×1), with one H on each dimer atom", "species": "What this step leaves on the surface.", "step": "Ligand exchange on a hydrogen-ended face, on Si(100)-(2×1), with one H on each dimer atom: Hf(MeCp)₂Me(OMe) binds at Si–H and loses Me as CH₄", "equation": "Si–H* + Hf(MeCp)₂Me(OMe) → Si–Hf(MeCp)₂(OMe)* + CH₄", "notation": "A star marks what is bound to the surface. MeCp is methylcyclopentadienyl, Me is methyl and OMe is methoxo.", "molecules": ["Hf(MeCp)₂Me(OMe), methoxo(methyl)bis(methylcyclopentadienyl)hafnium", "CH₄, methane"], "structure_from": "r²SCAN+rVV10 in our DFT code relaxed it, after a search with a learned potential. In that functional the step's energy is -1.25 eV, where a negative one is downhill. That doesn't show that the step occurs, and the product may have lower forms.", "series": ["Core levels after a step on several surfaces: Hf(MeCp)₂Me(OMe) binds at X–H and loses Me as CH₄, changing the surface", "Core levels after a step on Si(100)-(2×1), with one H on each dimer atom: M(MeCp)₂Me(OMe) binds at Si–H and loses Me as CH₄, changing the central atom M"], "slab": "The slab was cut from the bulk crystal, with 7 atomic layers and an H-capped back. The lowest 2 layers and their H are held. Here its cell has 56 Si, 40 H, Hf, 13 C and O in all, on 1.18 nm², which makes 0.85 of the added species per nm². This is the flat monohydride, whereas a wafer that was last cleaned in HF is rougher and richer in H.", "definition": "A binding energy is the energy that takes one electron out of that atom's core shell, with the other electrons relaxed and the nuclei held, as in the main line of an X-ray photoelectron spectrum (XPS). It counts from the clean face's vacuum level, with the substrate's own lines held where they are on the clean face, as spectra are aligned in practice. A measured spectrum counts from the sample's Fermi level, and so lies several eV lower, so it's the distances between the lines here, the substrate's included, that compare with one. A shift is this line less the other, so that a positive one is a higher binding energy. Its initial-state part is the change in the depth of the shell's Kohn–Sham level without a hole, and its final-state part is the rest, which is negative where the hole is better screened. Satellites, multiplets and vibrations are left out.", "method": "Plane-wave PAW DFT in VASP 6.6.1, in r²SCAN, HSE06 and PBEsol, all on that one structure, with a cutoff of 450 eV, real-space projectors, Gaussian smearing of 0.05 eV, a shifted 2×2 mesh, and the Coulomb kernel cut off across the vacuum. The PAW files are Si_GW, H, Hf_sv_GW, C and O. Each energy is the difference of two self-consistent total energies, with and without the hole (ΔSCF). The hole is spherical and has no spin, and the rest of the core is frozen. The runs have no spin. The electron leaves the slab. Our own classical correction turns the thin slab, with a hole in every cell, into a thick solid with one hole. It treats the hole as a charge in a layered dielectric (after Komsa and Pasquarello, Phys. Rev. Lett. 110, 095505, 2013), whose permittivity is the slab's own answer to a field in r²SCAN. With a hole the bands' fillings are held, with few or no empty bands, so VASP's warnings of too few bands and of their order are expected. The energy is minimised until a step gains under 3 meV, or for at most 16 steps (twice, if those still gain over 30), in PBEsol from the ground state's orbitals, and then in each other functional from the last one's. That aims at the state which grows out of the ground state, though where the hole pulls an empty level down, electrons can drift into it. HSE06 took one point of that mesh, plus r²SCAN's change from there to the whole mesh. Charges are Bader's, from critic2, and count the hole's own. They're only a rough guide to a shift, since a hole makes its atom's basin swell, and the border between two atoms of one element moves easily. So a species' gain of Bader electrons overstates what the hole draws from the slab, most of all where its atom is bonded to the surface. A bond here is a distance within about 0.4 Å of the sum of two covalent radii.", "scale": "The calculation gives only differences, so each functional is made to match one measured line of each element, which no shift depends on: Hf 4f7/2 at 14.2 eV from the Fermi level in hafnium (as given by the X-Ray Data Booklet), with HSE06 made to match r²SCAN on HfCl4 gas instead; O 1s at 539.9 eV in H2O gas (as given by Ozaki et al., 2016); C 1s at 290.84 eV in CH4 gas (as given by Wang and Chong, 2025); Si 2p3/2 at 107.1 eV in SiH4 gas (our estimate from the 107.3 eV that Ozaki et al., 2016 give for Si 2p, which we take for the doublet's centre). ", "known_errors": "Our lab check was on bare and ended faces of Si, Ge, diamond and SiC, small organic molecules on Si and Ge, and bare III–V faces. r²SCAN missed 31 measured shifts between two lines of one element in one sample by 0.12 eV on average, or 25% of their mean size (HSE06 by 0.12 eV and PBEsol by 0.14 eV), and by 0.6 at most, and had the right sign in 24 of the 25 of 0.2 eV or more. It missed 6 distances between lines of unlike elements by 0.17 eV on average, or 0.06% (HSE06 by 0.16 eV and PBEsol by 0.24 eV), and by 0.3 at most. In a change of those from one species or surface to another it missed by 0.23 eV, or 25% of the changes' mean size. That met our own marks. It had no case like this one, with such a species on this sort of substrate, so these values' errors may be larger. A transition metal's own line in a compound is less sure: r²SCAN missed 6 measured shifts of Ti, Cr, Fe and Co between gases by 0.45 eV on average, or 18% (HSE06 by 0.30 eV). The scale of Hf is set in a metallic crystal, and carries over to other materials less well. On such scales r²SCAN's binding energies of gases were off from measurements by -0.1 to +0.1 eV for Sn, -1.2 to -0.3 eV for Ti, -1.1 to -0.3 eV for Cr, +0.3 to +0.4 eV for Fe and +0.2 to +0.9 eV for Co (at most 0.3%), and no other element was tested. A distance between such a line and another element's has that error too, and shifts between like compounds should be surer. On the molecules by which we chose the PAW files, r²SCAN's shifts differed on average from those of all-electron PySCF, whose whole core relaxes, by 0.04 eV for Hf (2%; 3 molecules; 0.25 eV in the final-state part alone), 0.03 eV for O (2%; 8 molecules; 0.05 eV in the final-state part alone), 0.05 eV for C (1%; 10 molecules; 0.03 eV in the final-state part alone) and 0.18 eV for Si (7%; 6 molecules; 0.11 eV in the final-state part alone). In tests on a few insulators and semiconductors, a line moved by 0.03 eV on average and 0.16 at most with the holes twice as far apart, at the same coverage (21 holes, in PBEsol); by 0.03 eV on average and 0.10 at most with a thicker slab (9 holes, in PBEsol); by 0.01 eV on average and 0.08 at most with a finer k-mesh (15 holes, in PBEsol); by 0.03 eV on average and 0.13 at most with a cutoff of 600 eV and exact projectors (9 holes, in r²SCAN). No shift of a surface species from a free molecule was checked against measurements, and such a one also has the error of the face's vacuum level. The lines are for this coverage, and include the field of the species in the other cells. In three PBEsol tests outside metals, a quarter of the coverage moved a line by 0.14 to 0.37 eV, or 14 to 27% of the species' change to the vacuum level. A line also depends on its structure: bonds 0.02 Å shorter moved one molecule's Hf 4f by 0.22 eV.", "substrate": {"about": "Its own lines are of a hole on one atom near the clean slab's middle, which is only 4 Å under its outermost atoms, moved by their initial-state shifts to the mean of that element's atoms there.", "binding_energy_eV": {"Si 2p3/2": {"r²SCAN": 103.85, "HSE06": 103.91, "PBEsol": 103.99}}, "standard_deviation_of_those_atoms'_levels_in_r²SCAN_eV": {"Si": 0.17}, "electronic_permittivity_in_the_slab's_middle_in_r²SCAN": 11.4, "change_of_the_vacuum_level_from_the_clean_face's_in_r²SCAN_eV": -1.18}, "lines": [{"line": "Hf 4f7/2", "atom": "Hf1", "which_is": "Hf in C13H17HfO, bonded to O and 10 C, and to Si of the surface", "atoms_like_it_with_itself": 1, "bond_lengths_ang": {"O": [1.92], "C": "2.46 to 2.54", "surface Si": [2.79]}, "height_over_the_clean_face's_outermost_heavy_atom_ang": 3.0, "binding_energy_eV": {"r²SCAN": 20.49, "HSE06": 20.35, "PBEsol": 20.25}, "shifts": [{"from": "free Hf(MeCp)2Me(OMe)'s Hf bonded to O and 11 C", "eV": {"r²SCAN": -0.34, "HSE06": -0.34, "PBEsol": -0.37}, "initial-state_part_in_r²SCAN_eV": 1.17, "final-state_part_in_r²SCAN_eV": -1.51}], "in_r²SCAN": {"bader_charge_without_and_with_the_hole_e": [2.08, 1.87], "species'_gain_of_bader_electrons_with_the_hole": 0.46, "correction_for_the_hole's_images_already_included_eV": 3.09}}, {"line": "O 1s", "atom": "O2", "which_is": "O in C13H17HfO, bonded to C and Hf", "atoms_like_it_with_itself": 1, "bond_lengths_ang": {"C": [1.39], "Hf": [1.92]}, "height_over_the_clean_face's_outermost_heavy_atom_ang": 3.2, "binding_energy_eV": {"r²SCAN": 536.21, "HSE06": 536.11, "PBEsol": 536.33}, "shifts": [{"from": "free Hf(MeCp)2Me(OMe)'s O bonded to C and Hf", "eV": {"r²SCAN": -0.23, "HSE06": -0.24, "PBEsol": -0.29}, "initial-state_part_in_r²SCAN_eV": 1.15, "final-state_part_in_r²SCAN_eV": -1.38}], "in_r²SCAN": {"bader_charge_without_and_with_the_hole_e": [-1.2, -0.71], "species'_gain_of_bader_electrons_with_the_hole": 0.21, "correction_for_the_hole's_images_already_included_eV": 3.14}}, {"line": "C 1s", "atom": "C3", "which_is": "C in C13H17HfO, bonded to H, 2 C and Hf", "atoms_like_it_with_itself": 8, "bond_lengths_ang": {"H": [1.08], "C": [1.4, 1.43], "Hf": [2.5]}, "height_over_the_clean_face's_outermost_heavy_atom_ang": 3.3, "binding_energy_eV": {"r²SCAN": 289.5, "HSE06": 289.58, "PBEsol": 289.52}, "shifts": [{"from": "free Hf(MeCp)2Me(OMe)'s C bonded to H, 2 C and Hf (the mean of 8 such atoms, at 289.80 eV in r²SCAN, which lie from 289.61 to 289.94)", "eV": {"r²SCAN": -0.3, "HSE06": -0.3, "PBEsol": -0.38}, "initial-state_part_in_r²SCAN_eV": 1.02, "final-state_part_in_r²SCAN_eV": -1.32}], "in_r²SCAN": {"bader_charge_without_and_with_the_hole_e": [-0.13, -1.28], "species'_gain_of_bader_electrons_with_the_hole": 0.22, "range_of_the_like_atoms'_initial-state_shifts_from_this_one_eV": [-0.19, 0.12], "correction_for_the_hole's_images_already_included_eV": 3.11}}, {"line": "C 1s", "atom": "C4", "which_is": "C in C13H17HfO, bonded to 3 C and Hf", "atoms_like_it_with_itself": 2, "bond_lengths_ang": {"C": [1.4, 1.42, 1.49], "Hf": [2.54]}, "height_over_the_clean_face's_outermost_heavy_atom_ang": 3.3, "binding_energy_eV": {"r²SCAN": 289.74, "HSE06": 289.83, "PBEsol": 289.79}, "shifts": [{"from": "free Hf(MeCp)2Me(OMe)'s C bonded to 3 C and Hf", "eV": {"r²SCAN": -0.26, "HSE06": -0.26, "PBEsol": -0.33}, "initial-state_part_in_r²SCAN_eV": 1.04, "final-state_part_in_r²SCAN_eV": -1.3}], "in_r²SCAN": {"bader_charge_without_and_with_the_hole_e": [-0.16, -1.26], "species'_gain_of_bader_electrons_with_the_hole": 0.22, "range_of_the_like_atoms'_initial-state_shifts_from_this_one_eV": [0.0, 0.17], "correction_for_the_hole's_images_already_included_eV": 3.12}}, {"line": "C 1s", "atom": "C5", "which_is": "C in C13H17HfO, bonded to 3 H and O", "atoms_like_it_with_itself": 1, "bond_lengths_ang": {"H": [1.09, 1.1, 1.1], "O": [1.39]}, "height_over_the_clean_face's_outermost_heavy_atom_ang": 3.7, "binding_energy_eV": {"r²SCAN": 291.37, "HSE06": 291.36, "PBEsol": 291.29}, "shifts": [{"from": "free Hf(MeCp)2Me(OMe)'s C bonded to 3 H and O", "eV": {"r²SCAN": -0.36, "HSE06": -0.35, "PBEsol": -0.42}, "initial-state_part_in_r²SCAN_eV": 0.9, "final-state_part_in_r²SCAN_eV": -1.26}], "in_r²SCAN": {"bader_charge_without_and_with_the_hole_e": [0.61, -0.52], "species'_gain_of_bader_electrons_with_the_hole": 0.16, "correction_for_the_hole's_images_already_included_eV": 3.22}}, {"line": "C 1s", "atom": "C6", "which_is": "C in C13H17HfO, bonded to 3 H and C", "atoms_like_it_with_itself": 1, "bond_lengths_ang": {"H": [1.09, 1.09, 1.09], "C": [1.49]}, "height_over_the_clean_face's_outermost_heavy_atom_ang": 3.8, "binding_energy_eV": {"r²SCAN": 290.15, "HSE06": 290.16, "PBEsol": 290.09}, "shifts": [{"from": "free Hf(MeCp)2Me(OMe)'s C bonded to 3 H and C", "eV": {"r²SCAN": -0.34, "HSE06": -0.34, "PBEsol": -0.4}, "initial-state_part_in_r²SCAN_eV": 0.82, "final-state_part_in_r²SCAN_eV": -1.16}], "in_r²SCAN": {"bader_charge_without_and_with_the_hole_e": [0.08, -1.13], "species'_gain_of_bader_electrons_with_the_hole": 0.15, "correction_for_the_hole's_images_already_included_eV": 3.23}}, {"line": "C 1s", "atom": "C7", "which_is": "C in C13H17HfO, bonded to 3 H and C", "atoms_like_it_with_itself": 1, "bond_lengths_ang": {"H": [1.09, 1.09, 1.09], "C": [1.49]}, "height_over_the_clean_face's_outermost_heavy_atom_ang": 6.1, "binding_energy_eV": {"r²SCAN": 290.71, "HSE06": 290.72, "PBEsol": 290.64}, "shifts": [{"from": "free Hf(MeCp)2Me(OMe)'s C bonded to 3 H and C", "eV": {"r²SCAN": 0.21, "HSE06": 0.22, "PBEsol": 0.14}, "initial-state_part_in_r²SCAN_eV": 1.23, "final-state_part_in_r²SCAN_eV": -1.02}], "in_r²SCAN": {"bader_charge_without_and_with_the_hole_e": [0.03, -1.15], "species'_gain_of_bader_electrons_with_the_hole": 0.21, "correction_for_the_hole's_images_already_included_eV": 3.59}}, {"line": "Si 2p3/2", "atom": "Si8", "which_is": "surface Si bonded to 3 Si, and to Hf of the species", "atoms_like_it_with_itself": 1, "bond_lengths_ang": {"Si": [2.4, 2.4, 2.41], "species Hf": [2.79]}, "height_over_the_clean_face's_outermost_heavy_atom_ang": 0.2, "binding_energy_eV": {"r²SCAN": 103.54, "HSE06": 103.65, "PBEsol": 103.75}, "shifts": [{"from": "the substrate's own line", "eV": {"r²SCAN": -0.31, "HSE06": -0.27, "PBEsol": -0.24}, "initial-state_part_in_r²SCAN_eV": -0.3, "final-state_part_in_r²SCAN_eV": -0.01}], "in_r²SCAN": {"bader_charge_without_and_with_the_hole_e": [-0.04, -1.25], "correction_for_the_hole's_images_already_included_eV": 2.73}}], "agreement_of_the_functionals": {"shifts_whose_sign_they_agree_on": 8, "shifts_whose_sign_they_disagree_on": 0, "their_mean_span": "0.06 eV, or 21% of the shifts' mean size"}, "clean_face's_top_atoms'_binding_energies_in_r²SCAN_eV": ["Si bonded to H and 3 Si, 0.0 Å deep: 104.12", "Si bonded to 4 Si, 1.2 Å deep: 103.87"], "structure": {"about": "In Å, with z along the outward normal. The atoms with lines are numbered, and the rest of the species and the slab's nearest atoms follow.", "cell_ang": [[10.872, 0.0, 0.0], [0.0, 10.872, 0.0], [0.0, 0.0, 26.0]], "atoms": ["Hf1 0.00 0.00 0.00", "O2 -0.75 -1.76 0.22", "C3 -0.88 2.32 0.31", "C4 -2.44 0.61 0.35", "C5 -0.87 -3.05 0.71", "C6 -3.43 -0.40 0.83", "C7 0.95 -1.41 3.11", "Si8 0.53 -0.20 -2.73", "C -1.62 1.44 1.17", "C -2.12 0.90 -0.98", "C -1.17 1.96 -1.01", "H -1.64 1.47 2.25", "H -3.51 -1.22 0.13", "H -4.42 0.06 0.93", "H -3.14 -0.80 1.80", "H -2.55 0.41 -1.85", "H -0.76 2.43 -1.89", "H -0.19 3.08 0.63", "C 1.42 0.82 1.88", "C 1.46 -0.59 1.97", "C 2.13 -1.06 0.82", "C 2.50 0.05 0.02", "C 2.07 1.22 0.69", "H 0.98 1.48 2.61", "H 1.62 -1.34 3.96", "H 0.88 -2.47 2.83", "H -0.04 -1.08 3.44", "H 2.30 -2.10 0.57", "H 3.06 0.01 -0.90", "H 2.21 2.23 0.34", "H 0.11 -3.55 0.76", "H -1.51 -3.65 0.05", "H -1.31 -3.05 1.71", "H 2.88 3.00 -1.60", "H 2.69 -2.40 -1.69", "H -2.67 -2.51 -1.61", "Si -1.23 -1.05 -4.12", "Si 1.39 1.57 -4.11", "Si 2.22 -1.90 -3.02", "H 5.31 0.51 -1.60", "H 7.79 3.41 -1.55", "H 10.73 5.91 -1.60", "Si 4.91 0.88 -2.99", "Si 7.53 3.67 -2.99", "Si 6.70 1.82 -4.20", "Si 9.39 4.52 -4.19", "Si -2.24 -2.86 -2.99", "Si 3.20 2.58 -3.00", "Si 10.33 6.31 -2.99", "Si 8.16 0.36 -5.39", "Si 3.99 -0.93 -4.21"]}, "run_times": ["the ground state of a slab in VASP, in PBEsol and then r²SCAN, with its answer to a field (111 atoms): 631 s on 16 vCPUs (AMD EPYC).", "the ground state of a slab in VASP, in PBEsol and then r²SCAN and then HSE06 (111 atoms): 922 s on 16 vCPUs (Intel Xeon).", "a core hole of a slab in VASP, in PBEsol and then r²SCAN, 8 runs (111 atoms): 256 to 516 s each on 16 vCPUs (AMD EPYC, Intel Xeon).", "a core hole of a slab in VASP, in PBEsol and then r²SCAN and then HSE06, 8 runs (111 atoms): 823 to 1,122 s each on 16 vCPUs (AMD EPYC, Intel Xeon)."]}